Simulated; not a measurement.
{"material": "amorphous Tm₀.₉Y₀.₁O₁.₅ on GaN", "family": "amorphous insulators on GaN and silicon carbide", "design": {"channel": "GaN", "host": "Tm", "guest": "Y", "share": 0.1, "nitrogen": 0}, "what": "one periodic stack of partly crystallised Tm₀.₉Y₀.₁O₁.₅ and GaN(0001), with two interfaces", "formula": "Ga120Tm36Y4H18N120O69", "method": "Quenched from the melt with the learned potential PET-MAD, and partly relaxed in r²SCAN (our DFT code) with the channel's inner planes held. The barriers use this stack's line-up, HSE06 edges for the channel, and dielectric-dependent PBE0 edges for the vibrating glass. The channel is two mirrored halves, whose backs are capped with hydrogen and face each other across a gap.", "check_against_measurements": {"summary": "Barriers for holes were compared with 18 photoemission values from three groups, mostly of simple oxides on GaN. A change of insulator within one group's values was 0.63 eV off, against 1.03 eV for predicting no change, but among the metal oxides alone it was hardly better than predicting no change. Barriers for electrons failed the same check (1.6 eV off, no better than no change), and oxynitrides, the interface's own dipole and the other properties are unchecked.", "properties": {"barrier for holes": {"bar": "missed, with an error in a change of 0.63 eV, where 0.5 was allowed and predicting no change gives 1.03", "least_change_taken_as_resolved": "0.65 eV"}}, "failed": {"barrier for electrons": "an error in a change of 1.63 eV, against a bar of 0.50 and 1.60 for predicting no change"}}, "known_limit": "Against 12 measured cases on GaN and SiC, ten of this method's conduction edges were within about 0.8 eV, as often high as low. MgO's was about 3 eV too low, and that of an oxide of Al and Ti 1.5 eV too high. So a change in the barrier for electrons between insulators was no better than predicting none. Where our DFT code holds a lanthanide's 4f shell in the core, it uses pslibrary's PAW files with an added f projector. That projector was set by agreement with VASP, so a repeat in VASP isn't wholly independent.", "caveats": ["The learned potential treated Tm as Lu. DFT has Tm with its 4f shell in the core, so the edges leave out any 4f levels.", "By our own rule, a cell is partly crystallised if its cations' strongest Bragg peak is over half a perfect crystal's. Glassy ones have 0.15 to 0.4 of it, and some lie between.", "The hybrid's gaps of these glasses can miss those of real films by about 2 eV either way. Silica's is 9.9 eV against a measured 8.9 (Afanas'ev and Stesmans, 2000), and MgO's barriers on GaN are 2.3 eV for holes and 0.1 for electrons, against a measured 1.2 and 2.8 (Supardan and colleagues, 2019)."], "quench_ps": 13.8, "partly_crystallised": true, "strongest_bragg_peak_of_the_cations": 0.622, "barriers_ev": {"electrons": 0.908, "holes": 1.752}, "r2scan_gap_at_one_k_point_ev": 1.663, "largest_force_left_ev_angstrom": 0.072, "structure_from_learned_potential": {"lattice_angstrom": [[9.567, 5.524, 0.0], [-9.567, 5.524, 0.0], [0.0, 0.0, 45.129]], "sites_fractional": [["Ga", 0.9998, 0.4987, 0.6203], ["Ga", 0.1647, 0.8313, 0.6218], ["Ga", 0.9978, 0.0, 0.622], ["Ga", 0.174, 0.3324, 0.62], ["Ga", 0.3288, 0.6641, 0.6216], ["Ga", 0.3279, 0.1627, 0.6188], ["Ga", 0.4999, 0.5049, 0.6209], ["Ga", 0.666, 0.8321, 0.6209], ["Ga", 0.5003, 0.9994, 0.6208], ["Ga", 0.6571, 0.3286, 0.6206], ["Ga", 0.8305, 0.6656, 0.6224], ["Ga", 0.8328, 0.1682, 0.62], ["N", 0.164, 0.6661, 0.6071], ["N", 0.3315, 0.9958, 0.607], ["N", 0.1617, 0.1612, 0.6059], ["N", 0.3349, 0.5037, 0.6064], ["N", 0.4985, 0.8308, 0.6076], ["N", 0.4942, 0.3342, 0.6066], ["N", 0.6684, 0.6682, 0.607], ["N", 0.8308, 0.9992, 0.6072], ["N", 0.6649, 0.1665, 0.6069], ["N", 0.8301, 0.4976, 0.6084], ["N", 0.9981, 0.8315, 0.6082], ["N", 0.0033, 0.334, 0.6071], ["Ga", 0.1667, 0.6669, 0.564], ["Ga", 0.333, 0.9989, 0.5638], ["Ga", 0.1655, 0.1656, 0.5634], ["Ga", 0.3338, 0.5008, 0.5637], ["Ga", 0.4998, 0.8327, 0.5642], ["Ga", 0.4993, 0.3339, 0.5637], ["Ga", 0.6672, 0.6669, 0.5639], ["Ga", 0.8332, 0.9997, 0.564], ["Ga", 0.6664, 0.1666, 0.5638], ["Ga", 0.8329, 0.5, 0.5644], ["Ga", 0.9998, 0.8332, 0.5646], ["Ga", 0.0007, 0.3335, 0.5639], ["N", 0.0, 0.5, 0.55], ["N", 0.1667, 0.8333, 0.55], ["N", 0.0, 0.0, 0.55], ["N", 0.1667, 0.3333, 0.55], ["N", 0.3333, 0.6667, 0.55], ["N", 0.3333, 0.1667, 0.55], ["N", 0.5, 0.5, 0.55], ["N", 0.6667, 0.8333, 0.55], ["N", 0.5, 0.0, 0.55], ["N", 0.6667, 0.3333, 0.55], ["N", 0.8333, 0.6667, 0.55], ["N", 0.8333, 0.1667, 0.55], ["Ga", 0.0, 0.5, 0.5066], ["Ga", 0.1667, 0.8333, 0.5066], ["Ga", 0.0, 0.0, 0.5066], ["Ga", 0.1667, 0.3333, 0.5066], ["Ga", 0.3333, 0.6667, 0.5066], ["Ga", 0.3333, 0.1667, 0.5066], ["Ga", 0.5, 0.5, 0.5066], ["Ga", 0.6667, 0.8333, 0.5066], ["Ga", 0.5, 0.0, 0.5066], ["Ga", 0.6667, 0.3333, 0.5066], ["Ga", 0.8333, 0.6667, 0.5066], ["Ga", 0.8333, 0.1667, 0.5066], ["N", 0.1667, 0.6667, 0.4924], ["N", 0.3333, 1.0, 0.4924], ["N", 0.1667, 0.1667, 0.4924], ["N", 0.3333, 0.5, 0.4924], ["N", 0.5, 0.8333, 0.4924], ["N", 0.5, 0.3333, 0.4924], ["N", 0.6667, 0.6667, 0.4924], ["N", 0.8333, 1.0, 0.4924], ["N", 0.6667, 0.1667, 0.4924], ["N", 0.8333, 0.5, 0.4924], ["N", 0.0, 0.8333, 0.4924], ["N", 1.0, 0.3333, 0.4924], ["Ga", 0.1667, 0.6667, 0.4491], ["Ga", 0.3333, 1.0, 0.4491], ["Ga", 0.1667, 0.1667, 0.4491], ["Ga", 0.3333, 0.5, 0.4491], ["Ga", 0.5, 0.8333, 0.4491], ["Ga", 0.5, 0.3333, 0.4491], ["Ga", 0.6667, 0.6667, 0.4491], ["Ga", 0.8333, 1.0, 0.4491], ["Ga", 0.6667, 0.1667, 0.4491], ["Ga", 0.8333, 0.5, 0.4491], ["Ga", 0.0, 0.8333, 0.4491], ["Ga", 1.0, 0.3333, 0.4491], ["N", 0.0, 0.5, 0.4349], ["N", 0.1667, 0.8333, 0.4349], ["N", 0.0, 0.0, 0.4349], ["N", 0.1667, 0.3333, 0.4349], ["N", 0.3333, 0.6667, 0.4349], ["N", 0.3333, 0.1667, 0.4349], ["N", 0.5, 0.5, 0.4349], ["N", 0.6667, 0.8333, 0.4349], ["N", 0.5, 0.0, 0.4349], ["N", 0.6667, 0.3333, 0.4349], ["N", 0.8333, 0.6667, 0.4349], ["N", 0.8333, 0.1667, 0.4349], ["Ga", 0.0, 0.5, 0.3915], ["Ga", 0.1667, 0.8333, 0.3915], ["Ga", 0.0, 0.0, 0.3915], ["Ga", 0.1667, 0.3333, 0.3915], ["Ga", 0.3333, 0.6667, 0.3915], ["Ga", 0.3333, 0.1667, 0.3915], ["Ga", 0.5, 0.5, 0.3915], ["Ga", 0.6667, 0.8333, 0.3915], ["Ga", 0.5, 0.0, 0.3915], ["Ga", 0.6667, 0.3333, 0.3915], ["Ga", 0.8333, 0.6667, 0.3915], ["Ga", 0.8333, 0.1667, 0.3915], ["N", 0.1667, 0.6667, 0.3773], ["N", 0.3333, 1.0, 0.3773], ["N", 0.1667, 0.1667, 0.3773], ["N", 0.3333, 0.5, 0.3773], ["N", 0.5, 0.8333, 0.3773], ["N", 0.5, 0.3333, 0.3773], ["N", 0.6667, 0.6667, 0.3773], ["N", 0.8333, 1.0, 0.3773], ["N", 0.6667, 0.1667, 0.3773], ["N", 0.8333, 0.5, 0.3773], ["N", 0.0, 0.8333, 0.3773], ["N", 1.0, 0.3333, 0.3773], ["H", 0.3333, 1.0, 0.3547], ["H", 0.1667, 0.1667, 0.3547], ["H", 0.3333, 0.5, 0.3547], ["H", 0.5, 0.8333, 0.3547], ["H", 0.6667, 0.6667, 0.3547], ["H", 0.6667, 0.1667, 0.3547], ["H", 0.8333, 0.5, 0.3547], ["H", 0.0, 0.8333, 0.3547], ["H", 1.0, 0.3333, 0.3547], ["Ga", 0.0069, 0.502, 0.9977], ["Ga", 0.1696, 0.8326, 0.0016], ["Ga", 0.0016, 0.997, 0.0016], ["Ga", 0.1688, 0.3325, 0.9998], ["Ga", 0.3385, 0.6697, 0.0002], ["Ga", 0.332, 0.1624, 0.9973], ["Ga", 0.4988, 0.4946, 0.9963], ["Ga", 0.6682, 0.834, 0.0081], ["Ga", 0.5062, 0.0084, 0.997], ["Ga", 0.6699, 0.3354, 0.0005], ["Ga", 0.8354, 0.6671, 0.9983], ["Ga", 0.8363, 0.1682, 0.0003], ["N", 0.17, 0.665, 0.0144], ["N", 0.3371, 0.0003, 0.014], ["N", 0.1679, 0.1658, 0.0141], ["N", 0.338, 0.5011, 0.0131], ["N", 0.503, 0.8384, 0.0142], ["N", 0.5, 0.3326, 0.0134], ["N", 0.6654, 0.6636, 0.0131], ["N", 0.8354, 0.0008, 0.0152], ["N", 0.67, 0.1681, 0.0143], ["N", 0.8398, 0.5038, 0.0132], ["N", 0.0004, 0.8302, 0.0149], ["N", 0.0033, 0.3352, 0.0143], ["Ga", 0.1662, 0.6657, 0.0574], ["Ga", 0.3344, 0.001, 0.0569], ["Ga", 0.1681, 0.1672, 0.0572], ["Ga", 0.3344, 0.4999, 0.0567], ["Ga", 0.4982, 0.8346, 0.0581], ["Ga", 0.4994, 0.3328, 0.0566], ["Ga", 0.6662, 0.6634, 0.0577], ["Ga", 0.8354, 0.0022, 0.0587], ["Ga", 0.6666, 0.1665, 0.0572], ["Ga", 0.835, 0.5005, 0.0567], ["Ga", 1.0, 0.8324, 0.0577], ["Ga", 0.0009, 0.3345, 0.0572], ["N", 0.0, 0.5, 0.0717], ["N", 0.1667, 0.8333, 0.0717], ["N", 0.0, 0.0, 0.0717], ["N", 0.1667, 0.3333, 0.0717], ["N", 0.3333, 0.6667, 0.0717], ["N", 0.3333, 0.1667, 0.0717], ["N", 0.5, 0.5, 0.0717], ["N", 0.6667, 0.8333, 0.0717], ["N", 0.5, 0.0, 0.0717], ["N", 0.6667, 0.3333, 0.0717], ["N", 0.8333, 0.6667, 0.0717], ["N", 0.8333, 0.1667, 0.0717], ["Ga", 0.0, 0.5, 0.1151], ["Ga", 0.1667, 0.8333, 0.1151], ["Ga", 0.0, 0.0, 0.1151], ["Ga", 0.1667, 0.3333, 0.1151], ["Ga", 0.3333, 0.6667, 0.1151], ["Ga", 0.3333, 0.1667, 0.1151], ["Ga", 0.5, 0.5, 0.1151], ["Ga", 0.6667, 0.8333, 0.1151], ["Ga", 0.5, 0.0, 0.1151], ["Ga", 0.6667, 0.3333, 0.1151], ["Ga", 0.8333, 0.6667, 0.1151], ["Ga", 0.8333, 0.1667, 0.1151], ["N", 0.1667, 0.6667, 0.1293], ["N", 0.3333, 1.0, 0.1293], ["N", 0.1667, 0.1667, 0.1293], ["N", 0.3333, 0.5, 0.1293], ["N", 0.5, 0.8333, 0.1293], ["N", 0.5, 0.3333, 0.1293], ["N", 0.6667, 0.6667, 0.1293], ["N", 0.8333, 1.0, 0.1293], ["N", 0.6667, 0.1667, 0.1293], ["N", 0.8333, 0.5, 0.1293], ["N", 0.0, 0.8333, 0.1293], ["N", 1.0, 0.3333, 0.1293], ["Ga", 0.1667, 0.6667, 0.1726], ["Ga", 0.3333, 1.0, 0.1726], ["Ga", 0.1667, 0.1667, 0.1726], ["Ga", 0.3333, 0.5, 0.1726], ["Ga", 0.5, 0.8333, 0.1726], ["Ga", 0.5, 0.3333, 0.1726], ["Ga", 0.6667, 0.6667, 0.1726], ["Ga", 0.8333, 1.0, 0.1726], ["Ga", 0.6667, 0.1667, 0.1726], ["Ga", 0.8333, 0.5, 0.1726], ["Ga", 0.0, 0.8333, 0.1726], ["Ga", 1.0, 0.3333, 0.1726], ["N", 0.0, 0.5, 0.1868], ["N", 0.1667, 0.8333, 0.1868], ["N", 0.0, 0.0, 0.1868], ["N", 0.1667, 0.3333, 0.1868], ["N", 0.3333, 0.6667, 0.1868], ["N", 0.3333, 0.1667, 0.1868], ["N", 0.5, 0.5, 0.1868], ["N", 0.6667, 0.8333, 0.1868], ["N", 0.5, 0.0, 0.1868], ["N", 0.6667, 0.3333, 0.1868], ["N", 0.8333, 0.6667, 0.1868], ["N", 0.8333, 0.1667, 0.1868], ["Ga", 0.0, 0.5, 0.2302], ["Ga", 0.1667, 0.8333, 0.2302], ["Ga", 0.0, 0.0, 0.2302], ["Ga", 0.1667, 0.3333, 0.2302], ["Ga", 0.3333, 0.6667, 0.2302], ["Ga", 0.3333, 0.1667, 0.2302], ["Ga", 0.5, 0.5, 0.2302], ["Ga", 0.6667, 0.8333, 0.2302], ["Ga", 0.5, 0.0, 0.2302], ["Ga", 0.6667, 0.3333, 0.2302], ["Ga", 0.8333, 0.6667, 0.2302], ["Ga", 0.8333, 0.1667, 0.2302], ["N", 0.1667, 0.6667, 0.2444], ["N", 0.3333, 1.0, 0.2444], ["N", 0.1667, 0.1667, 0.2444], ["N", 0.3333, 0.5, 0.2444], ["N", 0.5, 0.8333, 0.2444], ["N", 0.5, 0.3333, 0.2444], ["N", 0.6667, 0.6667, 0.2444], ["N", 0.8333, 1.0, 0.2444], ["N", 0.6667, 0.1667, 0.2444], ["N", 0.8333, 0.5, 0.2444], ["N", 0.0, 0.8333, 0.2444], ["N", 1.0, 0.3333, 0.2444], ["H", 0.3333, 1.0, 0.267], ["H", 0.1667, 0.1667, 0.267], ["H", 0.3333, 0.5, 0.267], ["H", 0.5, 0.8333, 0.267], ["H", 0.6667, 0.6667, 0.267], ["H", 0.6667, 0.1667, 0.267], ["H", 0.8333, 0.5, 0.267], ["H", 0.0, 0.8333, 0.267], ["H", 1.0, 0.3333, 0.267], ["Tm", 0.9525, 0.7862, 0.8104], ["Y", 0.144, 0.1423, 0.7389], ["O", 0.155, 0.8309, 0.7868], ["Tm", 0.1736, 0.1087, 0.8114], ["O", 0.3031, 0.1459, 0.7715], ["Tm", 0.9929, 0.8356, 0.6905], ["O", 0.0861, 0.4426, 0.8241], ["O", 0.5109, 0.4902, 0.9549], ["O", 0.8911, 0.2047, 0.9011], ["Tm", 0.4874, 0.8213, 0.6857], ["O", 0.6547, 0.7917, 0.8958], ["O", 0.1636, 0.8185, 0.9609], ["Y", 0.0143, 0.1524, 0.9349], ["O", 0.0331, 0.9563, 0.8419], ["O", 0.8231, 0.6585, 0.6642], ["O", 0.6312, 0.3253, 0.6608], ["O", 0.8324, 0.8525, 0.7167], ["O", 0.3349, 0.8346, 0.7178], ["O", 0.8198, 0.1656, 0.7711], ["O", 0.7937, 0.6608, 0.778], ["O", 0.2189, 0.398, 0.8962], ["Tm", 0.9913, 0.34, 0.7488], ["O", 0.4963, 0.9892, 0.6617], ["O", 0.3049, 0.6956, 0.9002], ["Tm", 0.4562, 0.3344, 0.6824], ["O", 0.0221, 0.495, 0.9559], ["Y", 0.4732, 0.7541, 0.8689], ["O", 0.0234, 0.0031, 0.9021], ["O", 0.5091, 0.0103, 0.9567], ["O", 0.4704, 0.1544, 0.7214], ["Tm", 0.4141, 0.9644, 0.823], ["Tm", 0.2051, 0.0385, 0.878], ["Tm", 0.0404, 0.3285, 0.6807], ["O", 0.9681, 0.4878, 0.775], ["Tm", 0.8456, 0.3162, 0.8096], ["O", 0.3304, 0.1562, 0.9574], ["Tm", 0.3841, 0.3954, 0.8741], ["O", 0.2008, 0.3321, 0.6595], ["O", 0.1477, 0.4793, 0.7161], ["Tm", 0.6546, 0.1598, 0.7419], ["O", 0.5507, 0.9714, 0.8558], ["Tm", 0.4876, 0.3218, 0.755], ["O", 0.9941, 0.6484, 0.8354], ["Tm", 0.2743, 0.4506, 0.8081], ["O", 0.3137, 0.0666, 0.8356], ["O", 0.4763, 0.9908, 0.7756], ["Tm", 0.7122, 0.1653, 0.8723], ["O", 0.7685, 0.7172, 0.8375], ["Tm", 0.6584, 0.6606, 0.6949], ["O", 0.1918, 0.8675, 0.9006], ["Tm", 0.2868, 0.9586, 0.7536], ["O", 0.6813, 0.3411, 0.9602], ["Tm", 0.2072, 0.5138, 0.9348], ["O", 0.3399, 0.3249, 0.7212], ["O", 0.4921, 0.6744, 0.7189], ["O", 0.4536, 0.4752, 0.7772], ["O", 0.2934, 0.7541, 0.8376], ["Tm", 0.0413, 0.3303, 0.8671], ["Tm", 0.5028, 0.2978, 0.9334], ["Tm", 0.827, 0.5288, 0.7512], ["Tm", 0.133, 0.6882, 0.8739], ["O", 0.719, 0.3283, 0.8419], ["O", 0.314, 0.6708, 0.6623], ["Tm", 0.0156, 0.838, 0.9352], ["Tm", 0.6673, 0.6447, 0.9268], ["O", 0.8515, 0.1698, 0.96], ["Y", 0.4797, 0.8098, 0.7567], ["O", 0.1604, 0.8273, 0.6639], ["O", 0.3494, 0.6872, 0.9594], ["O", 0.8295, 0.3365, 0.719], ["Tm", 0.344, 0.0109, 0.6859], ["O", 0.6486, 0.476, 0.7159], ["O", 0.3664, 0.2198, 0.894], ["O", 0.6451, 0.8219, 0.783], ["O", 0.4475, 0.5751, 0.8387], ["O", 0.1618, 0.3214, 0.7681], ["O", 0.2999, 0.6227, 0.7754], ["O", 0.6721, 0.3275, 0.7705], ["Tm", 0.8372, 0.3274, 0.9359], ["O", 0.9773, 0.1694, 0.7176], ["Tm", 0.8099, 0.4612, 0.6844], ["O", 0.001, 0.4927, 0.6623], ["Tm", 0.8177, 0.9685, 0.759], ["O", 0.325, 0.1516, 0.6593], ["O", 0.9833, 0.4823, 0.8869], ["Tm", 0.3378, 0.8545, 0.9365], ["O", 0.8646, 0.1855, 0.8405], ["O", 0.8703, 0.7044, 0.8978], ["O", 0.9841, 0.9797, 0.9614], ["O", 0.968, 0.6433, 0.7132], ["Tm", 0.7787, 0.4903, 0.875], ["Tm", 0.1559, 0.6573, 0.6933], ["O", 0.1702, 0.9775, 0.717], ["Tm", 0.3249, 0.4925, 0.7396], ["O", 0.2225, 0.2834, 0.8385], ["Tm", 0.1369, 0.6397, 0.8031], ["O", 0.0071, 0.0015, 0.777], ["O", 0.6876, 0.303, 0.9021], ["O", 0.8291, 0.6838, 0.9577], ["O", 0.1709, 0.3354, 0.9588], ["O", 0.5154, 0.5233, 0.6617], ["O", 0.6612, 0.8274, 0.6632], ["Tm", 0.8522, 0.86, 0.8737], ["O", 0.5895, 0.4872, 0.8942], ["Tm", 0.8227, 0.0093, 0.6873], ["Tm", 0.6194, 0.6412, 0.8042], ["O", 0.8482, 0.1773, 0.6606], ["O", 0.976, 0.9845, 0.6625], ["O", 0.6538, 0.9714, 0.723]]}, "structure_after_r2scan": {"lattice_angstrom": [[9.567, 5.524, 0.0], [-9.567, 5.524, 0.0], [0.0, 0.0, 45.129]], "sites_fractional": [["Ga", 0.9989, 0.4976, 0.621], ["Ga", 0.1645, 0.8307, 0.6224], ["Ga", 0.9967, 0.9995, 0.6224], ["Ga", 0.1781, 0.3321, 0.62], ["Ga", 0.327, 0.6629, 0.6219], ["Ga", 0.3264, 0.1595, 0.6184], ["Ga", 0.5016, 0.508, 0.6203], ["Ga", 0.6656, 0.8315, 0.6214], ["Ga", 0.5005, 0.998, 0.6213], ["Ga", 0.6526, 0.3267, 0.6214], ["Ga", 0.8301, 0.6645, 0.6228], ["Ga", 0.8331, 0.1687, 0.6207], ["N", 0.1624, 0.6652, 0.6074], ["N", 0.332, 0.994, 0.607], ["N", 0.1609, 0.1599, 0.6059], ["N", 0.3351, 0.5041, 0.6062], ["N", 0.4977, 0.8293, 0.6079], ["N", 0.4918, 0.334, 0.6066], ["N", 0.6702, 0.6697, 0.6068], ["N", 0.83, 0.9994, 0.6075], ["N", 0.6646, 0.1666, 0.6074], ["N", 0.8282, 0.4952, 0.6089], ["N", 0.9978, 0.8312, 0.6086], ["N", 0.0059, 0.334, 0.6078], ["Ga", 0.1664, 0.6669, 0.5642], ["Ga", 0.3331, 0.9984, 0.5639], ["Ga", 0.1652, 0.1655, 0.5634], ["Ga", 0.3338, 0.501, 0.5636], ["Ga", 0.4997, 0.8326, 0.5645], ["Ga", 0.4991, 0.3339, 0.5637], ["Ga", 0.6676, 0.6675, 0.5639], ["Ga", 0.833, 0.9997, 0.5643], ["Ga", 0.6663, 0.1666, 0.5641], ["Ga", 0.8326, 0.4997, 0.5648], ["Ga", 0.9998, 0.8332, 0.5649], ["Ga", 0.0011, 0.3336, 0.5643], ["N", 0.0, 0.5, 0.55], ["N", 0.1667, 0.8333, 0.55], ["N", 0.0, 0.0, 0.55], ["N", 0.1667, 0.3333, 0.55], ["N", 0.3333, 0.6667, 0.55], ["N", 0.3333, 0.1667, 0.55], ["N", 0.5, 0.5, 0.55], ["N", 0.6667, 0.8333, 0.55], ["N", 0.5, 0.0, 0.55], ["N", 0.6667, 0.3333, 0.55], ["N", 0.8333, 0.6667, 0.55], ["N", 0.8333, 0.1667, 0.55], ["Ga", 0.0, 0.5, 0.5066], ["Ga", 0.1667, 0.8333, 0.5066], ["Ga", 0.0, 0.0, 0.5066], ["Ga", 0.1667, 0.3333, 0.5066], ["Ga", 0.3333, 0.6667, 0.5066], ["Ga", 0.3333, 0.1667, 0.5066], ["Ga", 0.5, 0.5, 0.5066], ["Ga", 0.6667, 0.8333, 0.5066], ["Ga", 0.5, 0.0, 0.5066], ["Ga", 0.6667, 0.3333, 0.5066], ["Ga", 0.8333, 0.6667, 0.5066], ["Ga", 0.8333, 0.1667, 0.5066], ["N", 0.1667, 0.6667, 0.4924], ["N", 0.3333, 1.0, 0.4924], ["N", 0.1667, 0.1667, 0.4924], ["N", 0.3333, 0.5, 0.4924], ["N", 0.5, 0.8333, 0.4924], ["N", 0.5, 0.3333, 0.4924], ["N", 0.6667, 0.6667, 0.4924], ["N", 0.8333, 1.0, 0.4924], ["N", 0.6667, 0.1667, 0.4924], ["N", 0.8333, 0.5, 0.4924], ["N", 0.0, 0.8333, 0.4924], ["N", 1.0, 0.3333, 0.4924], ["Ga", 0.1667, 0.6667, 0.4491], ["Ga", 0.3333, 1.0, 0.4491], ["Ga", 0.1667, 0.1667, 0.4491], ["Ga", 0.3333, 0.5, 0.4491], ["Ga", 0.5, 0.8333, 0.4491], ["Ga", 0.5, 0.3333, 0.4491], ["Ga", 0.6667, 0.6667, 0.4491], ["Ga", 0.8333, 1.0, 0.4491], ["Ga", 0.6667, 0.1667, 0.4491], ["Ga", 0.8333, 0.5, 0.4491], ["Ga", 0.0, 0.8333, 0.4491], ["Ga", 1.0, 0.3333, 0.4491], ["N", 0.0, 0.5, 0.4349], ["N", 0.1667, 0.8333, 0.4349], ["N", 0.0, 0.0, 0.4349], ["N", 0.1667, 0.3333, 0.4349], ["N", 0.3333, 0.6667, 0.4349], ["N", 0.3333, 0.1667, 0.4349], ["N", 0.5, 0.5, 0.4349], ["N", 0.6667, 0.8333, 0.4349], ["N", 0.5, 0.0, 0.4349], ["N", 0.6667, 0.3333, 0.4349], ["N", 0.8333, 0.6667, 0.4349], ["N", 0.8333, 0.1667, 0.4349], ["Ga", 0.0, 0.5, 0.3915], ["Ga", 0.1667, 0.8333, 0.3915], ["Ga", 0.0, 0.0, 0.3915], ["Ga", 0.1667, 0.3333, 0.3915], ["Ga", 0.3333, 0.6667, 0.3915], ["Ga", 0.3333, 0.1667, 0.3915], ["Ga", 0.5, 0.5, 0.3915], ["Ga", 0.6667, 0.8333, 0.3915], ["Ga", 0.5, 0.0, 0.3915], ["Ga", 0.6667, 0.3333, 0.3915], ["Ga", 0.8333, 0.6667, 0.3915], ["Ga", 0.8333, 0.1667, 0.3915], ["N", 0.1667, 0.6667, 0.3773], ["N", 0.3333, 1.0, 0.3773], ["N", 0.1667, 0.1667, 0.3773], ["N", 0.3333, 0.5, 0.3773], ["N", 0.5, 0.8333, 0.3773], ["N", 0.5, 0.3333, 0.3773], ["N", 0.6667, 0.6667, 0.3773], ["N", 0.8333, 1.0, 0.3773], ["N", 0.6667, 0.1667, 0.3773], ["N", 0.8333, 0.5, 0.3773], ["N", 0.0, 0.8333, 0.3773], ["N", 1.0, 0.3333, 0.3773], ["H", 0.3333, 1.0, 0.3547], ["H", 0.1667, 0.1667, 0.3547], ["H", 0.3333, 0.5, 0.3547], ["H", 0.5, 0.8333, 0.3547], ["H", 0.6667, 0.6667, 0.3547], ["H", 0.6667, 0.1667, 0.3547], ["H", 0.8333, 0.5, 0.3547], ["H", 0.0, 0.8333, 0.3547], ["H", 1.0, 0.3333, 0.3547], ["Ga", 0.0048, 0.5026, 0.999], ["Ga", 0.1695, 0.8338, 0.0019], ["Ga", 0.0028, 0.0001, 0.0016], ["Ga", 0.1677, 0.3347, 0.9999], ["Ga", 0.3356, 0.6688, 0.0001], ["Ga", 0.3331, 0.1645, 0.9978], ["Ga", 0.4987, 0.4959, 0.9975], ["Ga", 0.6678, 0.8353, 0.0082], ["Ga", 0.5056, 0.0081, 0.9978], ["Ga", 0.6691, 0.3354, 0.0007], ["Ga", 0.8344, 0.6689, 0.9992], ["Ga", 0.8363, 0.1705, 0.0001], ["N", 0.1692, 0.6664, 0.0148], ["N", 0.337, 0.0014, 0.0143], ["N", 0.1689, 0.1684, 0.0142], ["N", 0.3373, 0.5022, 0.0134], ["N", 0.5014, 0.8373, 0.0142], ["N", 0.5005, 0.3339, 0.0139], ["N", 0.6649, 0.6651, 0.0138], ["N", 0.8354, 0.0024, 0.015], ["N", 0.6698, 0.1687, 0.0145], ["N", 0.838, 0.5048, 0.0136], ["N", 0.0006, 0.8326, 0.015], ["N", 0.0025, 0.3363, 0.0149], ["Ga", 0.1662, 0.6659, 0.0575], ["Ga", 0.3343, 0.0011, 0.057], ["Ga", 0.1683, 0.1678, 0.0571], ["Ga", 0.334, 0.5, 0.0567], ["Ga", 0.4977, 0.8343, 0.0579], ["Ga", 0.4994, 0.3329, 0.0568], ["Ga", 0.666, 0.6637, 0.0578], ["Ga", 0.8356, 0.0026, 0.0585], ["Ga", 0.6666, 0.1666, 0.0572], ["Ga", 0.8345, 0.5005, 0.0569], ["Ga", 0.0001, 0.8329, 0.0577], ["Ga", 0.0007, 0.3344, 0.0573], ["N", 0.0, 0.5, 0.0717], ["N", 0.1667, 0.8333, 0.0717], ["N", 0.0, 0.0, 0.0717], ["N", 0.1667, 0.3333, 0.0717], ["N", 0.3333, 0.6667, 0.0717], ["N", 0.3333, 0.1667, 0.0717], ["N", 0.5, 0.5, 0.0717], ["N", 0.6667, 0.8333, 0.0717], ["N", 0.5, 0.0, 0.0717], ["N", 0.6667, 0.3333, 0.0717], ["N", 0.8333, 0.6667, 0.0717], ["N", 0.8333, 0.1667, 0.0717], ["Ga", 0.0, 0.5, 0.1151], ["Ga", 0.1667, 0.8333, 0.1151], ["Ga", 0.0, 0.0, 0.1151], ["Ga", 0.1667, 0.3333, 0.1151], ["Ga", 0.3333, 0.6667, 0.1151], ["Ga", 0.3333, 0.1667, 0.1151], ["Ga", 0.5, 0.5, 0.1151], ["Ga", 0.6667, 0.8333, 0.1151], ["Ga", 0.5, 0.0, 0.1151], ["Ga", 0.6667, 0.3333, 0.1151], ["Ga", 0.8333, 0.6667, 0.1151], ["Ga", 0.8333, 0.1667, 0.1151], ["N", 0.1667, 0.6667, 0.1293], ["N", 0.3333, 1.0, 0.1293], ["N", 0.1667, 0.1667, 0.1293], ["N", 0.3333, 0.5, 0.1293], ["N", 0.5, 0.8333, 0.1293], ["N", 0.5, 0.3333, 0.1293], ["N", 0.6667, 0.6667, 0.1293], ["N", 0.8333, 1.0, 0.1293], ["N", 0.6667, 0.1667, 0.1293], ["N", 0.8333, 0.5, 0.1293], ["N", 0.0, 0.8333, 0.1293], ["N", 1.0, 0.3333, 0.1293], ["Ga", 0.1667, 0.6667, 0.1726], ["Ga", 0.3333, 1.0, 0.1726], ["Ga", 0.1667, 0.1667, 0.1726], ["Ga", 0.3333, 0.5, 0.1726], ["Ga", 0.5, 0.8333, 0.1726], ["Ga", 0.5, 0.3333, 0.1726], ["Ga", 0.6667, 0.6667, 0.1726], ["Ga", 0.8333, 1.0, 0.1726], ["Ga", 0.6667, 0.1667, 0.1726], ["Ga", 0.8333, 0.5, 0.1726], ["Ga", 0.0, 0.8333, 0.1726], ["Ga", 1.0, 0.3333, 0.1726], ["N", 0.0, 0.5, 0.1868], ["N", 0.1667, 0.8333, 0.1868], ["N", 0.0, 0.0, 0.1868], ["N", 0.1667, 0.3333, 0.1868], ["N", 0.3333, 0.6667, 0.1868], ["N", 0.3333, 0.1667, 0.1868], ["N", 0.5, 0.5, 0.1868], ["N", 0.6667, 0.8333, 0.1868], ["N", 0.5, 0.0, 0.1868], ["N", 0.6667, 0.3333, 0.1868], ["N", 0.8333, 0.6667, 0.1868], ["N", 0.8333, 0.1667, 0.1868], ["Ga", 0.0, 0.5, 0.2302], ["Ga", 0.1667, 0.8333, 0.2302], ["Ga", 0.0, 0.0, 0.2302], ["Ga", 0.1667, 0.3333, 0.2302], ["Ga", 0.3333, 0.6667, 0.2302], ["Ga", 0.3333, 0.1667, 0.2302], ["Ga", 0.5, 0.5, 0.2302], ["Ga", 0.6667, 0.8333, 0.2302], ["Ga", 0.5, 0.0, 0.2302], ["Ga", 0.6667, 0.3333, 0.2302], ["Ga", 0.8333, 0.6667, 0.2302], ["Ga", 0.8333, 0.1667, 0.2302], ["N", 0.1667, 0.6667, 0.2444], ["N", 0.3333, 1.0, 0.2444], ["N", 0.1667, 0.1667, 0.2444], ["N", 0.3333, 0.5, 0.2444], ["N", 0.5, 0.8333, 0.2444], ["N", 0.5, 0.3333, 0.2444], ["N", 0.6667, 0.6667, 0.2444], ["N", 0.8333, 1.0, 0.2444], ["N", 0.6667, 0.1667, 0.2444], ["N", 0.8333, 0.5, 0.2444], ["N", 0.0, 0.8333, 0.2444], ["N", 1.0, 0.3333, 0.2444], ["H", 0.3333, 1.0, 0.267], ["H", 0.1667, 0.1667, 0.267], ["H", 0.3333, 0.5, 0.267], ["H", 0.5, 0.8333, 0.267], ["H", 0.6667, 0.6667, 0.267], ["H", 0.6667, 0.1667, 0.267], ["H", 0.8333, 0.5, 0.267], ["H", 0.0, 0.8333, 0.267], ["H", 1.0, 0.3333, 0.267], ["Tm", 0.9489, 0.7816, 0.8114], ["Y", 0.1375, 0.1372, 0.7391], ["O", 0.1578, 0.8366, 0.7898], ["Tm", 0.1663, 0.1094, 0.8109], ["O", 0.2978, 0.1429, 0.7715], ["Tm", 0.9917, 0.8357, 0.69], ["O", 0.0828, 0.4454, 0.8258], ["O", 0.5143, 0.4947, 0.9564], ["O", 0.8751, 0.1998, 0.9007], ["Tm", 0.4816, 0.8125, 0.6859], ["O", 0.652, 0.8019, 0.8961], ["O", 0.1648, 0.8245, 0.9613], ["Y", 0.0142, 0.1596, 0.9343], ["O", 0.0224, 0.955, 0.8414], ["O", 0.8208, 0.6555, 0.6644], ["O", 0.6155, 0.3226, 0.6612], ["O", 0.8319, 0.8524, 0.7166], ["O", 0.3313, 0.8292, 0.7181], ["O", 0.8153, 0.1616, 0.7714], ["O", 0.7895, 0.6579, 0.7792], ["O", 0.1992, 0.369, 0.8992], ["Tm", 0.9863, 0.3371, 0.7491], ["O", 0.4964, 0.9852, 0.6621], ["O", 0.3122, 0.6969, 0.8997], ["Tm", 0.427, 0.3355, 0.6797], ["O", 0.0156, 0.4986, 0.9579], ["Y", 0.4744, 0.7603, 0.868], ["O", 0.0181, 0.0033, 0.9022], ["O", 0.5102, 0.0037, 0.9577], ["O", 0.463, 0.1459, 0.7233], ["Tm", 0.404, 0.9639, 0.8226], ["Tm", 0.2006, 0.0382, 0.878], ["Tm", 0.0492, 0.3296, 0.6801], ["O", 0.9644, 0.4887, 0.7752], ["Tm", 0.8342, 0.3208, 0.8094], ["O", 0.3389, 0.163, 0.9581], ["Tm", 0.3713, 0.3909, 0.8755], ["O", 0.2166, 0.3331, 0.6599], ["O", 0.1446, 0.4771, 0.7164], ["Tm", 0.65, 0.1553, 0.7425], ["O", 0.5377, 0.9776, 0.8571], ["Tm", 0.4841, 0.3186, 0.7544], ["O", 0.9884, 0.6427, 0.8372], ["Tm", 0.2675, 0.4474, 0.8092], ["O", 0.3052, 0.0676, 0.8356], ["O", 0.4732, 0.9879, 0.7754], ["Tm", 0.7008, 0.1751, 0.8723], ["O", 0.7602, 0.6951, 0.8403], ["Tm", 0.6584, 0.6586, 0.6954], ["O", 0.1867, 0.865, 0.9006], ["Tm", 0.2819, 0.9552, 0.7538], ["O", 0.6797, 0.339, 0.9606], ["Tm", 0.1906, 0.5131, 0.933], ["O", 0.3317, 0.3212, 0.7215], ["O", 0.4913, 0.6707, 0.72], ["O", 0.4478, 0.4695, 0.7782], ["O", 0.2915, 0.7528, 0.8378], ["Tm", 0.0332, 0.3222, 0.8676], ["Tm", 0.5065, 0.3075, 0.9333], ["Tm", 0.8215, 0.5273, 0.7508], ["Tm", 0.1336, 0.6841, 0.8745], ["O", 0.7097, 0.3386, 0.8414], ["O", 0.3069, 0.663, 0.6625], ["Tm", 0.0136, 0.8415, 0.9357], ["Tm", 0.6626, 0.6553, 0.9281], ["O", 0.8543, 0.1777, 0.9601], ["Y", 0.4766, 0.8076, 0.7572], ["O", 0.1601, 0.826, 0.6643], ["O", 0.3379, 0.683, 0.9594], ["O", 0.8227, 0.3362, 0.7202], ["Tm", 0.3466, 0.0121, 0.6862], ["O", 0.6431, 0.4737, 0.7166], ["O", 0.3681, 0.218, 0.8937], ["O", 0.6396, 0.8198, 0.7852], ["O", 0.4416, 0.5713, 0.8395], ["O", 0.1559, 0.3159, 0.7693], ["O", 0.2972, 0.6218, 0.7764], ["O", 0.6677, 0.3244, 0.7715], ["Tm", 0.8387, 0.3357, 0.935], ["O", 0.9768, 0.1715, 0.7173], ["Tm", 0.7996, 0.4517, 0.6842], ["O", 0.9976, 0.489, 0.6629], ["Tm", 0.811, 0.9626, 0.7595], ["O", 0.3158, 0.1427, 0.6587], ["O", 0.0158, 0.4851, 0.8937], ["Tm", 0.338, 0.8555, 0.9365], ["O", 0.8494, 0.1899, 0.8405], ["O", 0.8594, 0.7074, 0.8993], ["O", 0.9929, 0.9915, 0.9615], ["O", 0.9626, 0.6415, 0.7131], ["Tm", 0.7583, 0.5092, 0.8722], ["Tm", 0.1496, 0.6546, 0.6938], ["O", 0.167, 0.9752, 0.7171], ["Tm", 0.3211, 0.4905, 0.7407], ["O", 0.2099, 0.2796, 0.8401], ["Tm", 0.1339, 0.6383, 0.8034], ["O", 0.0017, 0.9961, 0.7768], ["O", 0.6931, 0.3279, 0.9014], ["O", 0.8262, 0.6943, 0.959], ["O", 0.1654, 0.3418, 0.9595], ["O", 0.516, 0.5325, 0.6609], ["O", 0.6604, 0.8274, 0.6635], ["Tm", 0.8465, 0.8636, 0.8739], ["O", 0.5766, 0.4957, 0.8953], ["Tm", 0.8185, 0.0102, 0.6876], ["Tm", 0.6135, 0.6344, 0.8049], ["O", 0.8506, 0.1821, 0.6611], ["O", 0.9748, 0.9878, 0.6629], ["O", 0.6507, 0.9667, 0.7238]]}, "definitions": "The barrier for holes is the channel's valence edge less the insulator's, and that for electrons is the insulator's conduction edge less the channel's. By our own rule, the glass's valence edge passes over one filled level for every 20 anions, which in oxides usually puts it 0.2 to 0.7 eV under the highest, and with nitrogen can put it further. Its conduction edge passes over up to as many empty levels that are spread over fewer than ten atoms.", "run_times": ["r²SCAN and HSE06 on the channel's crystal in our DFT code (4 atoms): 11 s on 16 vCPUs (Intel Xeon).", "melt, quench and vibrations of the glass with PET-MAD, 6 runs (100 atoms): 1,523 to 2,449 s each on 4 vCPUs (AMD EPYC).", "r²SCAN relaxation of the glass in our DFT code, 6 runs (100 atoms): 182 to 982 s each on 16 vCPUs (AMD EPYC, Intel Xeon).", "levels of the glass in our DFT code, once with HSE06 and twice with dielectric-dependent PBE0, 6 runs (100 atoms): 306 to 554 s each on 16 vCPUs (AMD EPYC, Intel Xeon).", "melt and quench of the insulator on the channel with PET-MAD, 10 runs (277 atoms): 786 to 2,407 s each on 16 vCPUs (AMD EPYC, Intel Xeon).", "r²SCAN relaxation of the stack in our DFT code, 10 runs (367 atoms): 420 to 1,184 s each on 16 vCPUs (AMD EPYC, Intel Xeon)."]}